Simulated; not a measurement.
{"film": "amorphous Ga–Zn oxide (Ga:Zn = 1:2)", "defect": "one added H", "method": "Plane-wave PAW DFT in VASP 6.6.1, with the potentials In_d, Ga_d_GW, Zn, O and H, at 450 eV, in a periodic amorphous cell of about 72 metal atoms, made self-consistent at the one k-point (¼, ¼, ¼). Each run begins with a rough one in PBEsol, which in a charged cell gives a BRMIX warning, as it starts from neutral atoms. Every run is a single point at a structure that r²SCAN relaxed in our DFT code, in a cell that a learned potential had quenched. A defect's structure is a minimum from a search about one site. It needn't be the lowest there, nor its charge the stable one. The cell has one defect for about 100 O, and a uniform background cancels any charge. Its O are matched to the perfect film's by the least movement, which also names any vacant site, and a distance from the defect is from the nearest of that site and its H. r²SCAN and LAK are meta-GGAs, and HSE06 is a screened hybrid. A hyperfine coupling, as ESR or ENDOR sees it, is between the cell's one unpaired electron and a nucleus, with the atoms at rest, scalar relativity and no spin–orbit coupling. It has an isotropic (Fermi contact) part and a dipolar one, and its principal values include both. The core's polarisation is included for O, and left out for the metals. The nuclear g-factors are 5.586 for ¹H, −0.758 for ¹⁷O, 1.231 for ¹¹⁵In, 1.344 for ⁶⁹Ga and 0.350 for ⁶⁷Zn, from PySCF's table. An atom's spin is that within its own sphere, so the atoms' spins add up to less than one, and H's small sphere holds only about 37% of a neutral H atom's. The spread is the share of the atoms over which the spin lies, by the participation ratio of their spins' sizes. The pattern's standard deviation is that in field of all the ESR lines together, resolved splittings included, from the couplings of all the cell's In, Ga and H, taken as those isotopes, over all directions, at a g of 2 and in a much greater field. It isn't one line's width, and where one nucleus gives most of it, ESR may see separate lines. In, Ga and Zn count as bonded to O within 2.65, 2.35 and 2.5 Å, and to H within 2.45, 2.2 and 2.25, and H to O within 1.3.", "film's_making": "The film is modelled by 7 cubic, periodic and stoichiometric cells of 156 atoms, with no surface and no hydrogen of their own. A learned potential cooled each from a melt, at 30 K/ps from 1,900 to 700 K, at no pressure. Most compositions were cooled more slowly, but those like this one then tend to crystallise. 1 more of this film's cells was dropped for beginning to crystallise. r²SCAN relaxed the cells to zero pressure, though a cube keeps a shear stress of about 1 GPa, and aged them: it put a vacancy (neutral, and +2) or a proton at each O, or a hydride beside each metal atom, relaxed, undid that and relaxed again, and kept any form that was over 0.04 eV lower with no O–O or metal–metal bond. A wider search can still find lower ones. A sputtered or ALD film isn't made so, and its structure may differ.", "known_errors": "Such a form is almost never the stable one, and many sites have none. Of about 2,100, 99% lay over the mean of the two neighbouring charges in HSE06, and a neutral H atom by 1.7 to 3.2 eV. In eight small radicals in r²SCAN, each element's largest principal values were on average within 3% of those of PySCF with all electrons. In another, whose spin lies in a p orbital of O, r²SCAN's isotropic part there was 50% too large, and HSE06's 4%. At a Zn with spin in its d shell, the core's term that is left out can exceed the isotropic coupling. In six defects' cells in r²SCAN, four k-points moved the largest isotropic coupling by at most 3%, though in three the gap closed, so a larger cell, which wasn't tried, might not hold the electron so. LAK's and HSE06's values are at r²SCAN's structure, and would differ at their own. No second code has repeated a film.", "lab_check": "Against the largest principal values at ten nuclei, of interstitial Zn in ZnSe, H in CaF₂, muonium in MgO and the radicals ZnH, GaO and InO, HSE06's median miss was 5%, with eight within 30%, which passes our bars of 15% and three quarters. r²SCAN's was 5%, and LAK's 6%. But the only Ga and In among them, in GaO and InO, were 46 and 68% too small in HSE06, 30 and 44% in r²SCAN, and 10 and 12% in LAK. We found no measured coupling of a vacancy, or in a film.", "series": "Hyperfine couplings: added H atoms in amorphous Ga–Zn oxide (Ga:Zn = 1:2)", "cell": {"name": "cell 5, site 113", "atoms_with_no_defect": "Ga24 Zn48 O84", "side_Å": 12.67, "film's_density_g/cm³": 5.14}, "charge": "0", "hydrogen_is": "H on metal", "about_this_form": ["This form is a minimum in r²SCAN, but not in HSE06. Relaxing it in HSE06 in our DFT code led to another structure, with a move of 2.2 Å and a formation energy about 1.9 eV lower. All values here, HSE06's included, are at r²SCAN's structure."], "electrons": "one fewer than O²⁻, OH⁻, H⁻ and H₂ need, as with a neutral H atom or a hole on O", "spin's_spread": {"r²SCAN": 0.083, "LAK": 0.082, "HSE06": 0.045}, "atom_with_the_most_spin_in_its_sphere": {"r²SCAN": "O 98", "LAK": "O 98", "HSE06": "O 98"}, "nuclei,_which_are_any_H_and_the_atoms_with_the_most_spin_or_contact_density": [{"nucleus": "¹H of atom 156", "neighbours_(and_how_many_O_each_metal_has)": "Zn at 1.62 Å (4 O), Zn at 1.69 Å (3 O); nearest O at 2.20 and 2.65 Å", "spin_in_s,_p_and_d": {"r²SCAN": "0.073 0.000 0.000", "LAK": "0.071 0.000 0.000", "HSE06": "0.111 0.000 0.000"}, "isotropic_coupling_MHz": {"HSE06": 425}, "principal_values_MHz": {"HSE06": [424, 424, 428]}}, {"nucleus": "¹⁷O of atom 98", "neighbours_(and_how_many_O_each_metal_has)": "Zn at 1.95 Å (4 O), Zn at 1.97 Å (5 O), Zn at 1.98 Å (4 O); H at 2.20 Å", "from_the_defect_Å": 2.2, "in_the_perfect_film": "Zn at 1.95 Å (4 O), Zn at 1.97 Å (4 O), Zn at 2.00 Å (4 O), Zn at 2.00 Å (4 O)", "moved_from_there_Å": 1.53, "spin_in_s,_p_and_d": {"r²SCAN": "0.006 0.181 0.000", "LAK": "0.006 0.186 0.000", "HSE06": "0.009 0.272 0.000"}, "principal_values_MHz": {"HSE06": [1, 2, -150]}}, {"nucleus": "¹⁷O of atom 91", "neighbours_(and_how_many_O_each_metal_has)": "Ga at 1.87 Å (4 O), Zn at 2.01 Å (4 O), Zn at 2.03 Å (5 O), Zn at 2.36 Å (4 O)", "from_the_defect_Å": 2.66, "in_the_perfect_film": "Ga at 1.83 Å (4 O), Zn at 1.95 Å (5 O), Zn at 1.97 Å (4 O)", "moved_from_there_Å": 0.2, "spin_in_s,_p_and_d": {"r²SCAN": "0.002 0.073 0.000", "LAK": "0.003 0.073 0.000", "HSE06": "0.003 0.081 0.000"}, "isotropic_coupling_MHz": {"HSE06": -20.2}, "principal_values_MHz": {"HSE06": [-4.5, -4.7, -51.3]}}, {"nucleus": "⁶⁷Zn of atom 44", "neighbours": "O at 1.90, 1.95, 2.11 and 2.36 Å; H at 1.62 Å; nearest metal Zn at 2.83 Å", "from_the_defect_Å": 1.62, "in_the_perfect_film": "O at 1.93, 1.95, 1.96 and 2.09 Å; nearest metal Zn at 2.80 Å", "moved_from_there_Å": 0.23, "spin_in_s,_p_and_d": {"r²SCAN": "0.006 0.010 0.049", "LAK": "0.007 0.009 0.052", "HSE06": "0.009 0.017 0.045"}, "isotropic_coupling_MHz": {"HSE06": 34.2}, "principal_values_MHz": {"HSE06": [22.0, 31.7, 48.9]}}, {"nucleus": "⁶⁷Zn of atom 54", "neighbours": "O at 1.93, 1.95 and 2.00 Å; H at 1.69 Å; nearest metal Zn at 3.02 Å", "from_the_defect_Å": 1.69, "in_the_perfect_film": "O at 1.93, 1.94, 1.96 and 2.00 Å; nearest metal Zn at 3.07 Å", "moved_from_there_Å": 0.13, "spin_in_s,_p_and_d": {"r²SCAN": "-0.004 0.003 0.042", "LAK": "-0.004 0.003 0.043", "HSE06": "-0.005 0.003 0.041"}, "isotropic_coupling_MHz": {"HSE06": -24.5}, "principal_values_MHz": {"HSE06": [-13.2, -27.4, -33.0]}}, {"nucleus": "⁶⁷Zn of atom 49", "neighbours": "O at 1.96, 1.98, 1.99 and 2.02 Å; nearest metal Zn at 2.91 Å", "from_the_defect_Å": 2.9, "in_the_perfect_film": "O at 1.90, 1.91, 1.97 and 2.06 Å; nearest metal Zn at 2.87 Å", "moved_from_there_Å": 0.62, "spin_in_s,_p_and_d": {"r²SCAN": "-0.002 -0.002 0.003", "LAK": "-0.002 -0.002 0.003", "HSE06": "-0.002 -0.003 0.003"}, "isotropic_coupling_MHz": {"HSE06": -8.5}, "principal_values_MHz": {"HSE06": [-8.0, -8.5, -9.1]}}, {"nucleus": "⁶⁷Zn of atom 64", "neighbours": "O at 1.93, 1.95, 2.00 and 2.09 Å; nearest metal Zn at 2.91 Å", "from_the_defect_Å": 2.7, "in_the_perfect_film": "O at 1.94, 2.00, 2.02 and 2.03 Å; nearest metal Zn at 2.85 Å", "moved_from_there_Å": 0.25, "spin_in_s,_p_and_d": {"r²SCAN": "-0.003 -0.003 0.009", "LAK": "-0.004 -0.003 0.010", "HSE06": "-0.003 -0.004 0.005"}, "isotropic_coupling_MHz": {"HSE06": -14.0}, "principal_values_MHz": {"HSE06": [-13.3, -13.5, -15.3]}}], "ESR_pattern's_standard_deviation_mT": {"whole": {"r²SCAN": 5.2, "LAK": 5.1, "HSE06": 7.7}, "without_the_nucleus_that_adds_most": {"r²SCAN": 1.1, "LAK": 1.3, "HSE06": 1.1}}, "run_times": ["r²SCAN single point with spin, and hyperfine couplings, in VASP (157 atoms): 1,814 s on 16 vCPUs (AMD EPYC).", "LAK single point with spin, and hyperfine couplings, in VASP (157 atoms): 1,355 s on 16 vCPUs (Intel Xeon).", "HSE06 single point with spin, and hyperfine couplings, in VASP (157 atoms): 3,932 s on 32 vCPUs (AMD EPYC)."]}